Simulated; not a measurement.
{"formula": "Am4S7", "space_group": "P-42m", "property": "magnetic ground state among collinear orders", "method": {"name": "r²SCAN", "program": "dft", "known_error": "On compounds of Ce, Yb and the actinides in our tests, it told rightly whether a magnet has a net moment or is an antiferromagnet in 29 of 41, and gave moments to 30 of 43 that have no magnetic order."}, "notes": ["The moments are spins alone, and a site's is that within a sphere whose radius is about 0.4 of its atom's shortest bond.", "A label such as S1 counts that element's sites, in the structure's order.", "The values with spin–orbit coupling rest on a further run, with no atom moved and the spins started along c. All the others leave it out.", "The polarisation is averaged over about 0.1 eV.", "Nearly all the compounds of Am from which the hull is built are copies of like elements' compounds, so a missing competing phase is likelier than usual.", "A partly filled 5f shell has several states in r²SCAN, and a calculation can end in one that is up to 0.1 eV per atom above the lowest, with another gap and another ranking of the magnetic orders. In our tests against measurement, r²SCAN bound trivalent americium too weakly, by about 0.8 eV for each Am atom, and tetravalent by 0.4. So it can make americium divalent where it really isn't.", "The moments on americium are the spins alone, without the orbital moment. In trivalent americium, the usual kind, the orbital moment cancels the spin, so americium may really have no moment.", "The fillings of the 5f orbitals in these states weren't compared, so some of the difference between them may not be a coupling of the spins.", "r²SCAN can give a metal moments that are too large, or that the real one lacks, and can choose the wrong order."], "caution": "Some of these results are doubtful; see the notes after them.", "values": {"magnetic_order": "ferromagnetic", "kind_of_order_is_decided_in_this_method": true, "net_moment_μB_per_formula_unit": 24.18, "magnetisation_T": 1.16, "site_moments_μB": {"Am": 5.95, "S1": -0.12, "S2": -0.14, "S3": -0.17}, "spin_polarisation_at_fermi_level_percent": 91, "with_spin_orbit": {"sizes_of_spin_moments_μB": {"Am": 5.73, "S": 0.15}, "net_spin_moment_μB_per_formula_unit": 23.38}, "without_it_on_the_same_k_points": {"sizes_of_spin_moments_μB": {"Am": 5.95, "S": 0.18}, "net_spin_moment_μB_per_formula_unit": 24.0}, "list_of_orders": [{"order": "parallel spins", "energy_meV_per_magnetic_atom": 0}, {"order": "spins opposed in none of the Am–Am pairs at 3.84 Å, none at 3.92 Å, none at 4.45 Å, all at 5.16 Å, all at 5.22 Å and none at 5.55 Å", "energy_meV_per_magnetic_atom": 32}, {"order": "spins opposed in none of the Am–Am pairs at 3.84 Å, half at 3.92 Å, none at 4.45 Å, none at 5.16 Å, half at 5.22 Å and half at 5.55 Å", "energy_meV_per_magnetic_atom": 49}, {"order": "spins opposed in all of the Am–Am pairs at 3.84 Å, half at 3.92 Å, half at 4.45 Å, half at 5.16 Å, none at 5.22 Å and half at 5.55 Å", "energy_meV_per_magnetic_atom": 52}, {"order": "spins opposed in all of the Am–Am pairs at 3.84 Å, none at 3.92 Å, half at 4.45 Å, half at 5.16 Å, half at 5.22 Å and all at 5.55 Å", "energy_meV_per_magnetic_atom": 67}]}, "structure": {"cell": {"a": 5.541, "c": 7.922}, "sites": [["Am", "4n", 0.2452, 0.2452, 0.2777], ["S", "1a", 0, 0, 0], ["S", "2e", 0.5, 0, 0], ["S", "4n", 0.255, 0.255, 0.6411]], "relaxed_in": "r²SCAN", "starting_structure": "a guess, made by putting other elements into another crystal's structure, with its cell estimated from like compounds, by learned potentials and a fit to DFT's volumes"}, "ground_state": {"method": "r²SCAN", "program": "dft", "energy_above_hull_meV_per_atom": 59}, "notes_on_the_results": {"notes": ["By their coarse meshes of k-points, the list's energies can be several meV off.", "The pairs that S bridges at over 140° are Am–S–Am at 5.54 Å (154°).", "This is the lowest state found from 18 collinear starts. The list's distances and energies, per Am, are from rougher runs with fewer k-points, on the structure relaxed from parallel spins. With the two compared states relaxed and with the full k-points, the best other state lies 28 meV per Am higher. The list leaves out further states, from +56 up.", "r²SCAN puts the filled 5f levels of americium too high and the empty ones too low, which can close a gap, and then makes its magnetic order and spin polarisation unreliable.", "Spin–orbit coupling takes the ground state's density of states at the Fermi level from 0.80 to 1.02 per eV per atom. So large a change may come from a sharp peak, and is then unreliable."]}}